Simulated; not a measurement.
{"step": "CH2N* → HCN* + H*", "face": "tetragonal MoSi₂(112)", "about": "Part of a network of reactions for the thermal atomic layer deposition of MoSi2 on itself. The slab was cut from the crystal at rev-vdW-DF2's lattice (a = 3.215, c = 7.867 Å), and is 8.3 Å thick, with its lowest 57% of atoms held and Si outermost. In rev-vdW-DF2 it had the lowest surface energy of 19 endings of 9 low-index faces that aren't polar, each in its smallest cell, at chemical potentials midway between those of the film's equilibria with its two neighbouring solids. In rev-vdW-DF2's tests of this slab with Cl, CO and an adatom, a finer k-mesh than the energies' moved an energy of adsorption by up to 0.02 eV (1.8%), a wider cell (where the site was the same) by 0.03 eV (2.3%), and more held layers by 0.09 eV (7.4%), where the percentages are of those energies' mean size. Its outer atoms shift off their symmetric places, in patterns that lie within 0.02 eV a cell of one another. The film is taken to be this form of the crystal, though it may grow in another, or be amorphous.", "method": "Plane-wave PAW DFT in our DFT code. rev-vdW-DF2 made the structures and vibrations, from starts that learned potentials proposed, and r²SCAN+rVV10, optB88-vdW and RPBE are single points on those structures. optB88-vdW is close kin to rev-vdW-DF2, so their agreement shows little, and RPBE has no dispersion, so it binds large fragments too weakly. A star marks what is adsorbed. Each fragment is alone in its cell on a clean face, where a film that grows is crowded and rough. Energies are electronic, with no zero-point energy unless they say so. The slab is Mo24Si60, with its lowest 48 atoms held, in a cell of 1.24 nm² by 25 Å, with a dipole correction. Its k-mesh is 2×2 shifted for structures and 3×3 for energies, which are extrapolated from a Gaussian smearing of 0.2 eV. Each energy had a search for lower electronic states. rev-vdW-DF2's also tested for a magnet, and the other methods have spin only where it found one. Wavenumbers are with the slab held still, so by the reduced mass the stretch of a bond to one of its atoms is too low, by up to about half where that atom is much the lighter. Reactants and products are each at their lowest found, and apart, from runs that aren't among those timed here. Atoms count as bonded within 1.22 times the sum of their covalent radii plus 0.1 Å, and hollows of different stacking aren't told apart.", "search": "The learned potential PET-MAD began 18 scans and 40 guesses with the bonds half made, and refined the lowest, which it also tried at 24 other places. Another learned potential climbed from 32 copies of the lowest tops. DFT tried 1 of the lowest paths, and a lower one may exist. Moves between sites and conformers are taken to be faster than the step. One calculator jumped between all these structures, which is the likely cause of any warning on its trajectory's energy.", "known_errors": ["Against 15 barriers of small molecules on Ru, Rh, Ir and NiAl, derived from measurements (three are those of functionals that match molecular beams, one of them RPBE), the mean absolute error was 0.41 eV (46% of the mean size) in rev-vdW-DF2, 0.50 (55%) in r²SCAN+rVV10, 0.35 (39%) in optB88-vdW and 0.16 (18%) in RPBE. On average rev-vdW-DF2 put the 7 from the gas 0.56 eV (77%) too low, the 5 splittings on the surface 0.29 eV (31%) too low and the 3 recombinations 0.28 eV (22%) too high. In rev-vdW-DF2, 29 differences between them of over 0.2 eV (0.87 on average) were 58% off, and 86% had the right sign. So rev-vdW-DF2 missed our pass mark (0.2 eV and 25%, with differences under 50% off and 85% right in sign). RPBE met it. Trends between faces are barely tested. No measured case had a halogen, a precursor or a large ligand, or was on Mo or a silicide.", "A random 162 steps were searched again on PET-MAD alone, about three times as hard and from another seed. In rev-vdW-DF2 its top was over 0.1 eV lower (about 14% of a typical barrier) in 24, and that much higher in 11. Only 10 of the lower ones were converged saddles that lead to the products, and those were at most 0.5 eV lower.", "As a test of the program alone, VASP made r²SCAN+rVV10 single points on the same structures for 1099 steps of smaller fragments without spin. Its barriers differed from our DFT code's by a mean 0.004 eV (0.6% of their mean size), and by at most 0.03."], "outcome": "The top is a saddle that was converged on DFT's forces, with a negative curvature along its mode. DFT relaxations from its two sides gave the structures before and after it. Those could stop at 0.05 eV/Å, so either may be a shelf and no true minimum.", "top_above_the_reactants_eV": {"rev-vdW-DF2": 1.27, "r²SCAN+rVV10": 1.38, "optB88-vdW": 1.32, "RPBE": 1.4, "range": "0.13 eV, 10% of their mean size (0.11 eV without RPBE)"}, "reaction_energy_eV": {"rev-vdW-DF2": 0.04, "r²SCAN+rVV10": -0.01, "optB88-vdW": 0.06, "RPBE": 0.11, "range": "0.12 eV, of values near zero (0.07 eV without RPBE)", "signs": "too near zero to tell"}, "rates": {"about": "By transition-state theory, at kT/h over the highest in free energy of the top and the two sides, with no tunnelling, diffusion or count of equivalent paths. Where two fragments meet, a constant is per site, and is to be multiplied by both coverages. The adsorbate's atoms vibrate harmonically on a rigid slab, with imaginary modes and those under 50 cm⁻¹ raised to that, which understates the entropy of what is loosely bound.", "°C": [200, 300, 400], "forward": {"rev-vdW-DF2_zero_point_change_to_the_top_eV": -0.19, "rev-vdW-DF2_prefactor_over_the_top_at_300_°C_per_s": "8.9e+12", "log10_rate_constant_per_s": {"rev-vdW-DF2": [1.4, 3.5, 4.9], "r²SCAN+rVV10": [0.2, 2.5, 4.1], "optB88-vdW": [0.8, 3.0, 4.5], "RPBE": [-0.1, 2.3, 3.9], "range": [1.5, 1.2, 1.0], "range_without_RPBE": [1.2, 1.0, 0.8]}}, "backward": {"rev-vdW-DF2_zero_point_change_to_the_top_eV": -0.07, "rev-vdW-DF2_prefactor_over_the_top_at_300_°C_per_s": "1.1e+13", "log10_rate_constant_per_s": {"rev-vdW-DF2": [0.6, 2.8, 4.4], "r²SCAN+rVV10": [-1.1, 1.4, 3.2], "optB88-vdW": [0.3, 2.5, 4.1], "RPBE": [0.0, 2.3, 3.9], "range": [1.7, 1.4, 1.2], "range_without_RPBE": [1.7, 1.4, 1.2]}}}, "in_rev-vdW-DF2": {"apart": {"CH2N*": "C to 1 Si; N to 2 Si", "HCN*": "C to 1 Mo and 1 Si; N to 1 Mo and 2 Si", "H*": "H to 1 Si"}, "along_the_path": {"before": {"eV_against_the_top_on_the_structures_mesh": -1.24, "parting_C1–H2_Å": 1.1, "bonded": "C to 1 Si; N to 2 Si"}, "top": {"eV_against_the_top_on_the_structures_mesh": 0.0, "parting_C1–H2_Å": 1.69, "bonded": "C to 1 Si; H to 1 Mo; N to 2 Si"}, "after": {"eV_against_the_top_on_the_structures_mesh": -0.04, "parting_C1–H2_Å": 2.07, "bonded": "C to 1 Si; H to 1 Mo and 1 Si; N to 2 Si"}}, "at_the_top": {"bonds_to_the_slab_Å": {"C1–Si(s)": [1.93], "H2–Mo(s)": [1.89], "N4–Si(s)": [1.81, 1.89]}, "own_bonds_Å": {"C1–H3": 1.1, "C1–N4": 1.35}, "bader_charge_e": -2.06, "bader_charges_e": {"C1": -0.14, "H2": -0.26, "H3": 0.08, "N4": -1.74}, "work_function_eV": {"clean": 4.58, "with_it": 4.33}, "d_band_centre_of_the_bonded_atoms_when_clean_eV": -0.28, "largest_move_of_a_slab_atom_Å": 0.63, "wavenumbers_cm-1": "606i 253 398 412 474 594 670 785 1154 1163 1287 3010", "structure_Å": "C1 0.00 0.00 1.14; H2 1.04 0.99 0.25; H3 0.44 0.45 2.04; N4 0.34 -1.25 0.77; Si(s) -1.44 0.72 0.06; Mo(s) 0.38 2.08 -1.15; Si(s) -0.75 -2.10 -0.40; Si(s) 1.78 -2.29 0.13"}}, "doubts": ["Some of these results are doubtful; see the notes after them."], "notes_on_the_results": {"doubts": ["HCN* moves distant atoms of the slab by up to 0.58 Å, so its energy may include a change of the face itself."]}, "run_times": ["a search for a fragment's poses with the learned potential PET-MAD (88 atoms): 159 s on 16 vCPUs (AMD EPYC).", "a search for a step's saddles with the learned potential PET-MAD (88 atoms): 770 s on 16 vCPUs (AMD EPYC).", "rev-vdW-DF2 search for a saddle and its ends in our DFT code, with the learned potential PET-MAD choosing the steps (88 atoms): 498 s on 16 vCPUs (AMD EPYC).", "rev-vdW-DF2 relaxation of a slab in our DFT code (84 atoms): 23 s on 16 vCPUs (AMD EPYC).", "rev-vdW-DF2 single point on a slab in our DFT code, with a search for lower electronic states, 3 runs (84 to 88 atoms): 16 to 297 s each on 16 vCPUs (AMD EPYC).", "r²SCAN+rVV10 single point on a slab in our DFT code, with a search for lower electronic states, 2 runs (84 to 88 atoms): 92 to 143 s each on 16 vCPUs (AMD EPYC).", "optB88-vdW single point on a slab in our DFT code, with a search for lower electronic states, 2 runs (84 to 88 atoms): 29 to 63 s each on 16 vCPUs (AMD EPYC).", "RPBE single point on a slab in our DFT code, with a search for lower electronic states, 2 runs (84 to 88 atoms): 41 to 54 s each on 16 vCPUs (AMD EPYC).", "searches for saddles and their ends with a learned potential, and not DFT (88 atoms): 19 s on one shared H100.", "rev-vdW-DF2 force constants of an adsorbate by finite differences in our DFT code (88 atoms): 397 s on 16 vCPUs (AMD EPYC)."]}